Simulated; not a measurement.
{"formula": "In4As3P", "space_group": "Pmm2", "property": "large polarons", "method": {"name": "r²SCAN+rVV10, by Fröhlich's model and Feynman's solution of it, from the band masses, the Born charges and the vibrations at Γ, with the response to a field in r²SCAN", "program": "dft", "known_error": "In our tests on six simple semiconductors and halides, the electrons' coupling lay within 20% of the value that follows from measurements in five (listed by Devreese, arXiv:cond-mat/0004497) and was half of it in CuCl (whose measured phonon we took from memory), and holes, edges of d or f bands and compounds of Pb, Bi or Po weren't tested."}, "notes": ["Spin–orbit coupling is left out. Where an edge is made of the levels of In or As, other than s levels, it can change that carrier's mass severalfold, and the other values change with the mass.", "Masses are in electron masses, at the polar phonons' energy from each band edge, and α is the Fröhlich coupling. The model leaves out short-range forces, which can trap a carrier whatever its α."], "caution": "Some of these results are doubtful; see the notes after them.", "structure": {"cell": {"a": 4.264, "b": 8.531, "c": 6.032}, "sites": [["In", "1a", 0, 0, 0], ["In", "1b", 0, 0.5, 0.0153], ["In", "2h", 0.5, 0.2559, 0.4997], ["As", "1c", 0.5, 0, 0.2544], ["As", "2g", 0, 0.2536, 0.7538], ["P", "1d", 0.5, 0.5, 0.2533]], "relaxed_in": "r²SCAN+rVV10", "starting_structure": "a calculated one from the Materials Project"}, "values": {"electron_frohlich_coupling": 0.053, "electron_polaron_binding_meV": 1.7, "electron_polaron_mass_m_e": 0.029, "hole_frohlich_coupling": 0.209, "hole_polaron_binding_meV": 6.8, "hole_polaron_mass_m_e": 0.37, "mean_longitudinal_polar_phonon_meV": 32}, "ground_state": {"method": "r²SCAN+rVV10", "program": "dft", "energy_above_hull_meV_per_atom": 2, "magnetic_order": "none"}, "notes_on_the_results": {"notes": ["ε∞ is 12.09 and ε₀ is 15.0, and 1/ε∞ − 1/ε₀, as a mean over directions, is 0.0159. The longitudinal polar modes that screen most lie between 29 and 40 meV.", "Electrons, at Γ: the conductivity mass is 0.029, and α uses ⟨√m⟩² = 0.026. Summed over the polar modes, α is 0.05, and with a mean phonon of 32 meV the length √(ħ/2mω) is 67.1 Å. The polaron is bound by 1.7 meV, and its mass is 0.029.", "Holes, at Γ: the conductivity mass is 0.36, and α uses ⟨√m⟩² = 0.40, over 3 bands. Summed over the polar modes, α is 0.21, and with a mean phonon of 32 meV the length √(ħ/2mω) is 17.1 Å. The polaron is bound by 6.8 meV, and its mass is 0.37. With the band's anisotropy, the coupling adds to the polaron's mass, to first order, as α = 0.23 would in a round band. By direction and band, the masses run from about 0.027 to 2.8 or more, so one mass stands for them only roughly.", "Each band within 0.12 eV of an edge is calculated out to 0.4 Å⁻¹ from it, and interpolated smoothly between the calculated directions. The conductivity mass is from the carriers' mean squared speed in those bands, by Boltzmann's weights. Their kT is set to two fifths of the phonons' energy, so that a parabolic band's current would be carried at that energy.", "For the coupling and the range of masses, a band is taken as a parabola in each direction, which understates α and the polaron's mass where it flattens further out. Where it doesn't reach the phonons' energy, the parabola is fitted where it comes nearest to that, and is rough. In the coupling, a split-off band counts by its Boltzmann factor at 300 K, or is left out if it's over 0.04 eV away and flat in some direction. A polaron's mass is the conductivity mass times the factor that Feynman's whole solution gives for the ellipsoid that best fits its band.", "With so narrow a calculated gap, ε∞ and a light band's mass can be far off, and the polarons' values with them.", "The remaining notes are on the crystal's structure and ground state.", "In r²SCAN+rVV10, a gap as narrow as this crystal's is often half the real one, or less."]}, "run_times": {"this_property": ["r²SCAN+rVV10 finite-difference Γ-point phonons with their ground state (8 atoms, 180 k-points): 2.3 min on 16 vCPUs (AMD EPYC).", "r²SCAN DFPT permittivity and Born charges with their ground state (8 atoms, 180 k-points, 2,520-point k-mesh for the field's response in a reduced basis): 3.6 min on 16 vCPUs (AMD EPYC).", "r²SCAN+rVV10 single point with band energies, 2 runs (8 atoms, 108 k-points): 22 s (bands at 56 k-points) and 2.1 min (bands at 169 k-points) on 4 vCPUs.", "Together these used 1.7 vCPU-hours."]}}